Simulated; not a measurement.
{"formula": "NbCrGaC", "space_group": "P-3m1", "property": "orbital make-up of the electronic states", "method": {"name": "r²SCAN, with Löwdin's projections of the states", "program": "our DFT code", "known_error": "In our tests on 61 crystals, our DFT code and VASP agreed within 0.05 eV on a centre and 1 point on a share nine times in ten, but another choice of orbitals often changes a share by 10 to 60% of itself, and typically moves a centre by 0.1 eV, or by 0.3 for an early metal's d and 0.7 for a metal's p."}, "notes": ["Our DFT code projects the states on free atoms' orbitals, made orthogonal by Löwdin's method, and our own script averages over energy, so counts and shares are approximate.", "A shell's centre is the mean energy of the middle 80% of its filled states, over all its element's atoms, and its marks are the means around their 10% and 90% points. Its count includes its share of the bonds, so a formally empty shell has one too.", "Energies are from the Fermi level, and states are counted down to −17 eV. A shell may have gaps between its marks, so its centre is a mean and needn't be a level. Weight in a distant band can pull a mark far out, and the centre too.", "Densities of states are of both spins, and are converged to about 5%, except beside narrow peaks and in dips. Those at the Fermi level are averaged over about 0.1 eV, so beside a steep edge they take in its tail.", "The rest of the states lies in shells that aren't named, such as most elements' outer s, or in no orbital, as between the atoms. Most metals' empty p shells aren't projected on, so their neighbours' counts and shares take in part of that weight.", "The remaining notes are on the crystal's structure and ground state.", "r²SCAN puts the magnetic metals Cr, Fe and Co too low in energy beside many of their compounds, so one that has been made can seem unstable, most of all where that element is among its competing phases.", "r²SCAN can give a metal moments that are too large, or that the real one lacks, and can choose the wrong order."], "values": {"filled_shells": {"Nb 4d": {"electrons_per_atom": 4.1, "centre_eV": -3.28, "lower_mark_eV": null, "upper_mark_eV": -0.7}, "Cr 3d": {"electrons_per_atom": 4.9, "centre_eV": -2.41, "lower_mark_eV": -5.8, "upper_mark_eV": -0.5}, "Ga 4s": {"electrons_per_atom": 1.2, "centre_eV": -6.23, "lower_mark_eV": -8.9, "upper_mark_eV": -2.9}, "Ga 4p": {"electrons_per_atom": 2.2, "centre_eV": -2.98, "lower_mark_eV": -7.4, "upper_mark_eV": -0.9}, "C 2p": {"electrons_per_atom": 3.2, "centre_eV": -4.51, "lower_mark_eV": -6.0, "upper_mark_eV": -2.4}}, "states_at_the_fermi_level_per_eV_per_atom": 0.38, "mean_states_per_eV_per_atom_in_ranges_from_the_fermi_level": {"−1.5 to 0 eV": 0.56, "−0.3 to 0 eV": 0.45, "0 to 0.3 eV": 0.27, "0 to 1.5 eV": 0.48}, "shares_at_the_fermi_level_percent": {"Nb 4d": 49, "Cr 3d": 28, "Ga 4p": 12, "C 2p": 6, "Ga 4s": 1, "the rest": 3}, "states_at_the_fermi_level_per_eV_per_atom_of_its_element": {"Nb 4d": 0.75, "Cr 3d": 0.43, "Ga 4s": 0.022, "Ga 4p": 0.18, "C 2p": 0.088}}, "structure": {"cell": {"a": 3.075, "c": 13.09}, "sites": [["Nb", "2d", "1/3", "2/3", 0.0954], ["Cr", "2d", "1/3", "2/3", 0.4244], ["Ga", "2d", "1/3", "2/3", 0.7351], ["C", "1a", 0, 0, 0], ["C", "1b", 0, 0, 0.5]], "relaxed_in": "r²SCAN", "starting_structure": "a calculated one from the Open Quantum Materials Database"}, "ground_state": {"method": "r²SCAN", "program": "our DFT code", "energy_above_hull_meV_per_atom": 55, "magnetic_order": "antiferromagnetic"}, "notes_on_the_results": {"notes": ["Part of Nb 4d lies far down, among the s bands, which pull its lower mark down to −7.9 eV, so that isn't given as a value.", "Within 1.5 eV of the Fermi level the density of states, per eV and atom and averaged over about 0.1 eV, is highest (0.98) at −1.40 eV. It stays above half of that from −2.78 to −1.18 eV, which reaches beyond those 1.5 eV. Within 1.5 eV of the Fermi level it is lowest (0.19) at +0.25 eV."]}, "run_times": {"this_property": ["Our DFT code, r²SCAN single point with density of states (8 atoms, 507 k-points, 3,125-point k-mesh for the density of states, spin-polarised): 69 s on 16 vCPUs (AMD EPYC)."]}}